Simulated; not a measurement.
{"material": "amorphous SiO₂/largely crystalline HfO₂ with an oxide layer of 75% Al and 25% Hg", "family": "dipole layers between amorphous silica and largely crystalline hafnia", "design": {"dopant": "Al", "codopant": "Hg", "share": 25}, "added_cations_1e14_per_cm2": {"Al": 5.44, "Hg": 1.81}, "method": "Learned potentials made this structure. NEP89 quenched the two films, and PET-MAD relaxed them, and then, with every mass set to 25 u, melted the middle of the stack at 5000 K, held it at 3200 K for 4.5 ps, cooled it to 1400 K in 9 ps and then to 100 K, and relaxed it. r²SCAN at 500 eV (PAW, Γ point, dipole correction) then relaxed it for up to 12 steps, towards 0.12 eV/Å. Atoms tagged 0 stayed where the potentials put them, and those tagged 2 moved as one body. The undoped stacks' and crystalline oxides' values were calculated beforehand in the DFT code, with the same PAW files. A threshold shift is the vacuum step of a blank, which is the same stack with a layer of HfO₂, less this stack's.", "check_against_measurements": "This method missed its check: for six elements, differences between mean shifts were 0.32 V off, where 0.25 was allowed and predicting no change gives 0.44. That supports a large change's direction, and not its size. The other quantities are unchecked. Measured with Al alone, in other stacks: +40 mV for each 10¹⁴/cm² (Suarez-Segovia et al., IEEE Electron Device Letters), and +0.12 V for 0.56 nm of its oxide (Zheng et al., IEEE Transactions on Electron Devices, 2022). No measured shift was compared for Hg.", "limits": "There is no silicon channel, gate metal or fixed charge, and the layer was put at the interface by hand. The potentials have no explicit long-range electrostatics. PET-MAD's energies favour large dipoles more than r²SCAN's do, so it probably exaggerates differences between layers. The slab's free faces can set its gap. The melt's height is fixed by an assumed volume for each oxide, which the added thickness mostly repeats.", "note": "This is one small glass. Its step scatters from glass to glass by 0.6 to 1.2 V, depending on the layer, so only the mean of many is a prediction. A state's shares are as the DFT code divides it among the atoms, and another division would give other shares.", "zero_of_the_shifts": "The blank only adds HfO₂ to HfO₂, which should shift nothing, yet its vacuum step lies 0.26 ± 0.05 V from that of the stack with no layer, for an unknown cause. So the zero of these shifts is unsure by about that much, and those from the blank were mostly more negative than the measured ones.", "threshold_shift_of_all_cells_V": {"mean": -0.363, "standard_error": 0.088, "cells": 101, "mean_from_the_stack_with_no_layer": -0.082}, "r2SCAN": {"vacuum_step_hafnia_less_silica_eV": -1.242, "slab_gap_eV": 2.219, "highest_filled_state_shares": {"O": 0.95, "Si": 0.0, "Hf": 0.04, "Al": 0.01, "Hg": 0.0}, "lowest_empty_state_shares": {"O": 0.49, "Si": 0.02, "Hf": 0.02, "Al": 0.01, "Hg": 0.46}, "threshold_shift_V": -0.535, "largest_force_left_eV_per_angstrom": 0.061, "dopants": {"Al": {"effective_coordination_number": 4.2, "oxygen_bond_angstrom": 1.783, "share_of_its_oxygens_on_Si": 0.41, "share_of_its_oxygens_on_Hf": 0.59}, "Hg": {"effective_coordination_number": 2.45, "oxygen_bond_angstrom": 2.135, "share_of_its_oxygens_on_Si": 0.5, "share_of_its_oxygens_on_Hf": 0.25}}, "Si_O_Si_bridges": 43, "oxygens_on_one_Si": 10, "O_O_bonds": 0}, "structure_from_the_learned_potentials": {"cell_angstrom": [10.5, 10.5, 29.0], "elements": "O O Si O Si Si Si O O O O Si O O O O O O O Si O Si O Si O Si Si O O Si O Si O O O O O Si O O Si O Si Si O O Si O O O O Si Si O O O Si O Si O O O O O O O O Si O Si Si O O O O O Hf O O Hf Hf Hf O O Hf O O O O O Hf O O Hf Hf Hf Hf O O O O O Hf O Hf O O O Hf O O O O O O O Hf Hf Hf Hf Hf O Hf Hf O O O O O O Hf O O Hf O O O Hf O O Hf O O O O O Al Hg O O O O O O O O Hg Al Al Al Al O Al", "tags": "1010111001001001011010101001001001000011101110100000010011100111011000101121211111112112222112121211112112212112222211111121211111112111122111111111111111111111111", "positions_angstrom": [[3.673, 1.255, 9.969], [4.858, 1.587, 7.635], [5.0, 6.886, 9.507], [4.294, 5.002, 6.714], [0.639, 3.287, 11.852], [3.502, 2.011, 11.391], [2.951, 0.276, 13.8], [9.667, 4.363, 6.118], [8.791, 8.791, 8.261], [1.974, 2.511, 11.403], [9.619, 6.216, 7.781], [8.195, 3.984, 6.739], [4.554, 5.851, 10.662], [8.882, 0.385, 5.167], [7.023, 5.058, 6.383], [10.25, 3.558, 10.475], [2.601, 3.229, 5.902], [3.82, 1.028, 12.621], [7.942, 2.469, 10.838], [2.325, 1.642, 6.003], [5.021, 7.157, 14.065], [7.65, 1.052, 6.013], [1.47, 10.467, 13.245], [9.894, 7.629, 8.518], [7.438, 6.322, 14.933], [5.708, 5.776, 6.971], [1.197, 8.036, 6.242], [9.547, 6.355, 12.551], [0.794, 8.129, 7.839], [0.125, 5.529, 6.688], [5.574, 8.24, 10.158], [8.999, 10.402, 8.267], [2.305, 1.253, 7.606], [6.132, 4.899, 12.729], [0.942, 1.291, 5.26], [7.701, 0.554, 7.565], [5.988, 5.991, 8.558], [3.509, 1.893, 8.513], [7.076, 10.345, 10.682], [7.741, 7.77, 11.374], [4.752, 4.782, 11.861], [0.524, 9.231, 5.389], [6.587, 8.883, 11.222], [5.292, 8.711, 14.036], [1.123, 4.65, 12.557], [8.339, 3.732, 8.336], [2.196, 5.234, 13.618], [3.242, 3.494, 8.522], [4.696, 9.592, 7.079], [5.389, 7.23, 6.309], [7.774, 2.646, 5.96], [4.857, 0.524, 6.378], [4.173, 8.086, 6.986], [8.243, 5.211, 10.55], [3.883, 7.493, 8.48], [3.593, 0.827, 5.394], [8.716, 3.774, 9.953], [1.428, 8.006, 16.307], [8.866, 6.631, 11.153], [1.544, 5.079, 7.348], [6.196, 0.616, 5.479], [10.346, 2.479, 12.994], [4.574, 3.244, 11.375], [9.934, 7.269, 10.09], [0.556, 6.672, 5.621], [9.34, 0.544, 9.71], [3.625, 5.105, 12.945], [10.387, 0.167, 5.747], [2.803, 8.039, 6.126], [2.924, 4.26, 7.117], [8.37, 0.774, 10.981], [10.269, 0.291, 7.357], [4.904, 2.815, 20.582], [8.34, 1.014, 20.965], [5.963, 4.584, 22.009], [8.327, 8.466, 16.954], [1.688, 6.331, 22.986], [4.9, 6.34, 20.565], [9.778, 6.364, 18.523], [1.27, 6.262, 19.321], [6.519, 9.695, 17.327], [10.442, 9.429, 16.297], [6.504, 9.078, 15.172], [8.392, 8.142, 21.024], [9.373, 1.082, 22.764], [7.458, 2.893, 19.395], [7.317, 1.102, 17.347], [5.961, 1.084, 22.017], [8.159, 2.832, 23.111], [3.018, 8.082, 22.948], [6.851, 6.336, 21.391], [4.554, 10.088, 17.153], [1.579, 5.537, 17.516], [1.688, 9.828, 22.99], [3.94, 8.07, 21.089], [6.852, 2.833, 21.392], [1.344, 2.905, 19.277], [8.157, 6.326, 23.107], [7.367, 6.53, 19.386], [2.956, 7.997, 19.069], [9.838, 9.954, 18.236], [0.297, 1.186, 19.776], [9.375, 4.582, 22.751], [4.896, 9.825, 20.554], [6.406, 3.347, 16.811], [3.014, 1.08, 22.937], [10.437, 2.824, 22.048], [5.612, 7.765, 17.584], [6.852, 9.834, 21.395], [8.336, 4.659, 21.014], [2.421, 6.376, 21.116], [8.157, 9.828, 23.117], [10.436, 6.33, 22.05], [10.435, 9.828, 22.059], [5.961, 8.084, 22.018], [0.648, 4.577, 23.824], [3.945, 4.567, 21.063], [3.937, 1.089, 21.083], [3.168, 1.197, 17.06], [8.886, 4.581, 19.033], [3.453, 4.501, 17.118], [9.546, 8.348, 14.644], [9.373, 8.082, 22.76], [8.947, 8.121, 19.05], [3.016, 4.584, 22.936], [7.671, 2.925, 15.112], [2.92, 4.524, 19.263], [2.421, 9.786, 21.117], [3.506, 6.494, 16.41], [4.625, 2.547, 17.146], [3.43, 8.296, 17.188], [5.241, 4.825, 18.054], [0.648, 1.082, 23.833], [8.726, 1.277, 18.911], [7.629, 4.909, 17.409], [10.161, 0.464, 15.205], [2.047, 2.857, 17.401], [1.687, 2.829, 22.984], [0.647, 8.076, 23.831], [7.348, 9.688, 19.25], [1.299, 10.024, 19.37], [0.344, 4.556, 19.921], [9.775, 2.91, 18.261], [2.413, 2.809, 21.127], [1.65, 6.763, 13.907], [10.347, 5.922, 15.398], [5.909, 5.693, 14.37], [7.538, 2.986, 13.012], [5.353, 4.445, 15.502], [1.806, 10.097, 17.385], [5.903, 9.21, 12.632], [2.891, 1.061, 19.242], [3.883, 9.489, 14.303], [9.001, 0.402, 12.392], [2.882, 1.193, 15.119], [0.413, 8.187, 19.718], [9.189, 4.304, 15.327], [6.314, 6.182, 17.997], [10.357, 6.94, 13.93], [10.398, 0.759, 13.486], [1.596, 6.259, 15.887], [2.272, 4.649, 15.131], [7.933, 7.913, 15.28]]}, "structure_after_r2SCAN": {"cell_angstrom": [10.5, 10.5, 29.0], "elements": "O O Si O Si Si Si O O O O Si O O O O O O O Si O Si O Si O Si Si O O Si O Si O O O O O Si O O Si O Si Si O O Si O O O O Si Si O O O Si O Si O O O O O O O O Si O Si Si O O O O O Hf O O Hf Hf Hf O O Hf O O O O O Hf O O Hf Hf Hf Hf O O O O O Hf O Hf O O O Hf O O O O O O O Hf Hf Hf Hf Hf O Hf Hf O O O O O O Hf O O Hf O O O Hf O O Hf O O O O O Al Hg O O O O O O O O Hg Al Al Al Al O Al", "tags": "1010111001001001011010101001001001000011101110100000010011100111011000101121211111112112222112121211112112212112222211111121211111112111122111111111111111111111111", "positions_angstrom": [[3.65, 1.33, 9.999], [4.858, 1.587, 7.635], [5.02, 6.933, 9.482], [4.294, 5.002, 6.714], [0.562, 3.496, 11.75], [3.404, 2.19, 11.351], [2.709, 0.5, 13.726], [9.667, 4.363, 6.118], [8.791, 8.791, 8.261], [1.887, 2.712, 11.283], [9.619, 6.216, 7.781], [8.195, 3.984, 6.739], [4.5, 5.997, 10.666], [8.882, 0.385, 5.167], [7.023, 5.058, 6.383], [10.182, 3.755, 10.383], [2.601, 3.229, 5.902], [3.652, 1.249, 12.621], [7.88, 2.614, 10.806], [2.325, 1.642, 6.003], [4.745, 7.387, 13.996], [7.65, 1.052, 6.013], [1.254, 10.663, 13.132], [9.894, 7.629, 8.518], [7.208, 6.692, 14.802], [5.708, 5.776, 6.971], [1.197, 8.036, 6.242], [9.346, 6.466, 12.553], [0.794, 8.129, 7.839], [0.125, 5.529, 6.688], [5.623, 8.323, 10.005], [8.999, 10.402, 8.267], [2.305, 1.253, 7.606], [5.986, 5.09, 12.747], [0.942, 1.291, 5.26], [7.701, 0.554, 7.565], [5.988, 5.991, 8.558], [3.509, 1.893, 8.513], [6.952, 10.516, 10.625], [7.711, 7.986, 11.338], [4.622, 4.943, 11.879], [0.524, 9.231, 5.389], [6.499, 9.036, 11.135], [5.025, 8.934, 13.902], [1.004, 4.877, 12.43], [8.339, 3.732, 8.336], [1.999, 5.521, 13.523], [3.242, 3.494, 8.522], [4.696, 9.592, 7.079], [5.389, 7.23, 6.309], [7.774, 2.646, 5.96], [4.857, 0.524, 6.378], [4.173, 8.086, 6.986], [8.116, 5.346, 10.505], [3.883, 7.493, 8.48], [3.593, 0.827, 5.394], [8.634, 3.909, 9.934], [1.132, 8.406, 16.112], [8.752, 6.758, 11.123], [1.544, 5.079, 7.348], [6.196, 0.616, 5.479], [10.232, 2.692, 12.861], [4.477, 3.412, 11.369], [9.904, 7.302, 10.095], [0.556, 6.672, 5.621], [9.278, 0.59, 9.706], [3.453, 5.306, 12.906], [10.387, 0.167, 5.747], [2.803, 8.039, 6.126], [2.924, 4.26, 7.117], [8.259, 0.923, 10.92], [10.269, 0.291, 7.357], [4.408, 3.26, 20.445], [7.826, 1.476, 20.81], [5.452, 5.037, 21.86], [7.989, 8.885, 16.804], [1.177, 6.784, 22.837], [4.404, 6.794, 20.427], [9.332, 6.811, 18.394], [0.817, 6.713, 19.166], [6.125, 10.102, 17.143], [10.107, 9.791, 16.19], [6.206, 9.413, 15.01], [7.889, 8.605, 20.877], [8.862, 1.535, 22.614], [6.96, 3.333, 19.195], [6.882, 1.53, 17.191], [5.45, 1.537, 21.867], [7.648, 3.285, 22.961], [2.506, 8.535, 22.798], [6.34, 6.789, 21.242], [4.171, 10.503, 17.044], [1.186, 5.96, 17.4], [1.177, 10.281, 22.84], [3.444, 8.522, 20.951], [6.34, 3.286, 21.242], [0.878, 3.356, 19.123], [7.646, 6.779, 22.957], [6.914, 6.969, 19.254], [2.518, 8.427, 18.928], [9.41, 10.415, 18.108], [-0.177, 1.642, 19.661], [8.864, 5.035, 22.602], [4.405, 10.278, 20.401], [6.069, 3.681, 16.819], [2.502, 1.533, 22.788], [9.925, 3.277, 21.898], [5.239, 8.173, 17.415], [6.34, 10.287, 21.245], [7.818, 5.083, 20.87], [1.926, 6.818, 20.973], [7.646, 10.281, 22.968], [9.924, 6.782, 21.901], [9.924, 10.281, 21.91], [5.45, 8.537, 21.869], [0.137, 5.03, 23.674], [3.455, 5.019, 20.938], [3.44, 1.541, 20.957], [2.764, 1.607, 16.959], [8.44, 5.035, 18.916], [3.092, 4.883, 17.056], [9.273, 8.699, 14.504], [8.862, 8.535, 22.61], [8.505, 8.566, 18.92], [2.504, 5.037, 22.786], [7.447, 3.292, 15.118], [2.467, 4.924, 19.139], [1.933, 10.238, 20.98], [3.166, 6.867, 16.341], [4.218, 2.949, 17.05], [3.066, 8.699, 17.061], [4.852, 5.211, 18.036], [0.137, 1.535, 23.684], [8.286, 1.703, 18.778], [7.223, 5.356, 17.278], [9.914, 0.822, 15.106], [1.622, 3.256, 17.259], [1.176, 3.282, 22.835], [0.136, 8.529, 23.682], [6.895, 10.127, 19.076], [0.836, 10.482, 19.235], [-0.117, 5.004, 19.787], [9.313, 3.354, 18.126], [1.916, 3.246, 20.987], [1.411, 7.046, 13.772], [10.084, 6.307, 15.322], [5.701, 5.971, 14.318], [7.468, 3.18, 13.011], [5.094, 4.799, 15.474], [1.394, 10.492, 17.27], [5.661, 9.327, 12.47], [2.418, 1.498, 19.107], [3.626, 9.711, 14.212], [8.828, 0.589, 12.364], [2.565, 1.442, 15.016], [-0.042, 8.641, 19.58], [8.91, 4.711, 15.301], [5.902, 6.575, 17.847], [10.112, 7.271, 13.843], [10.225, 1.004, 13.392], [1.332, 6.637, 15.762], [2.009, 4.991, 15.057], [7.656, 8.285, 15.145]]}, "run_times": ["melt and quench of 2 cells with the learned potential PET-MAD, 64 runs (163 atoms): 2,232 to 5,127 s each on 4 vCPUs (AMD EPYC, Intel Xeon).", "r²SCAN relaxation, 123 runs (163 atoms): 96 to 1,731 s each on 16 vCPUs (AMD EPYC, Intel Xeon).", "HSE06 single point, 3 runs (163 atoms): 412 to 767 s each on 16 vCPUs (AMD EPYC, Intel Xeon)."]}